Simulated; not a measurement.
{"fragment": "Al(CH3CH(CH2)CH3)2F", "formula": "AlC8H18F", "abbreviations": {"CH3CH(CH2)CH3": "isobutyl, C4H9"}, "face": "Ni₂Al₃(10-11)", "about": "Part of a network of reactions for the thermal atomic layer deposition of Ni2Al3 on itself. The slab was cut from the crystal at rev-vdW-DF2's lattice (a = 4.023, c = 4.895 Å), and is 8.5 Å thick, with its lowest 56% of atoms held and Al outermost. In rev-vdW-DF2 it had the lowest surface energy of 27 endings of 9 low-index faces that aren't polar, each in its smallest cell, at chemical potentials midway between those of the film's equilibria with its two neighbouring solids. In rev-vdW-DF2's tests of this slab with Cl, CO and an adatom, a finer k-mesh than the energies' moved an energy of adsorption by up to 0.01 eV (0.9%), a wider cell (where the site was the same) by 0.01 eV (0.9%), and more held layers by 0.04 eV (2.9%), where the percentages are of those energies' mean size.", "method": "Plane-wave PAW DFT. rev-vdW-DF2 made the structures and vibrations, from starts that learned potentials proposed, and r²SCAN+rVV10, optB88-vdW and RPBE are single points on those structures. optB88-vdW is close kin to rev-vdW-DF2, so their agreement shows little, and RPBE has no dispersion, so it binds large fragments too weakly. A star marks what is adsorbed. Each fragment is alone in its cell on a clean face, where a film that grows is crowded and rough. Energies are electronic, with no zero-point energy unless they say so. The slab is Al96Ni48, with its lowest 80 atoms held, in a cell of 1.93 nm² by 27.5 Å, with a dipole correction. Its k-mesh is 2×2 shifted for structures and 3×3 for energies, which are extrapolated from a Gaussian smearing of 0.2 eV. Each energy had a search for lower electronic states. rev-vdW-DF2's also tested for a magnet, and the other methods have spin only where it found one. Free molecules and solids were relaxed in rev-vdW-DF2 too, in cells and meshes of their own, and each method has one cutoff for them and the slab. Atoms count as bonded within 1.22 times the sum of their covalent radii plus 0.1 Å, and hollows of different stacking aren't told apart. Wavenumbers are with the slab held still, so by the reduced mass the stretch of a bond to one of its atoms is too low, by up to about half where that atom is much the lighter.", "search": "The learned potential PET-MAD relaxed 112 starts, which were made by docking it at random sites. It then tried 96 changes to the lowest. Another learned potential relaxed 144 more starts. DFT relaxed 4 of the proposed structures.", "known_errors": ["Against 9 binding energies of H, O and small molecules on Ru, Rh and Ir, derived from measurements, the mean absolute error was 0.33 eV (29% of the mean size) in rev-vdW-DF2, 0.49 (43%) in r²SCAN+rVV10, 0.33 (29%) in optB88-vdW and 0.29 (25%) in RPBE. In rev-vdW-DF2, all of them were too strong. RPBE's error is mostly that of NH₃ and two alkanes, which it binds too weakly or not at all. In rev-vdW-DF2, 7 differences between them of over 0.2 eV (0.61 on average) were 25% off, and 100% had the right sign. So rev-vdW-DF2 missed our pass mark (0.2 eV and 25%, with differences under 50% off and 85% right in sign). Trends between faces are barely tested. No measured case had a halogen, a precursor or a large ligand, or was on Mo or a compound.", "In all 26 whole reactions that were checked against tabulated enthalpies (of metal halides, carbonyls and RuO₄), all four methods put the way from the gaseous precursor to the film too far uphill, by a mean 1.6 to 1.9 eV a molecule (47% to 57% of the mean size). Their spread doesn't show this error, and how it's shared among the steps is unknown.", "A random 75 early fragments were searched again, about three times as hard and from another seed. In rev-vdW-DF2 that found a state over 0.1 eV lower (3% of a mean formation energy) in 6 of them, by at most 0.8 eV. The larger ones among them had had about 50 to 65 starts on PET-MAD, where later ones have 112."], "first_starts_that_became_something_else_on_PET-MAD": {"Al(CH3CH(CH2)CH3)F* + CH3CH(CH2)CH3*": 4}, "adsorption_energy_eV": {"reaction": "Al(CH3CH(CH2)CH3)2F(g) → Al(CH3CH(CH2)CH3)2F*", "rev-vdW-DF2": -2.15, "r²SCAN+rVV10": -2.29, "optB88-vdW": -2.32, "RPBE": -0.84, "range": "1.48 eV, 78% of their mean size (0.17 eV without RPBE)", "signs": "agree"}, "formation_energy_eV": {"reaction": "Al(solid) + 8 CH4(g) + HF(g) → Al(CH3CH(CH2)CH3)2F* + 7.5 H2(g)", "rev-vdW-DF2": 1.64, "r²SCAN+rVV10": 2.13, "optB88-vdW": 1.22, "RPBE": 4.2, "range": "2.98 eV, 130% of their mean size (0.91 eV without RPBE)", "signs": "agree"}, "desorption": {"about": "Whole, by detailed balance with an ideal gas, assuming that every collision sticks with no barrier, on 15 sites a nm². It may react sooner. The adsorbate's atoms vibrate harmonically on a rigid slab, with imaginary modes and those under 50 cm⁻¹ raised to that, which understates the entropy of what is loosely bound.", "°C": [200, 300, 400], "rev-vdW-DF2_zero_point_change_on_adsorbing_eV": -0.05, "free_energy_of_adsorption_at_10_Pa_eV": {"rev-vdW-DF2": [-0.72, -0.42, -0.13], "r²SCAN+rVV10": [-0.86, -0.56, -0.26], "optB88-vdW": [-0.89, -0.59, -0.3], "RPBE": [0.59, 0.89, 1.18]}, "log10_rate_constant_per_s": {"rev-vdW-DF2": [-3.9, 0.1, 2.8], "r²SCAN+rVV10": [-5.4, -1.2, 1.8], "optB88-vdW": [-5.7, -1.4, 1.5], "RPBE": [10.1, 11.6, 12.6], "range": [15.8, 13.0, 11.1], "range_without_RPBE": [1.8, 1.5, 1.3]}}, "in_rev-vdW-DF2": {"bonded": "Al to 1 Al; F to 1 Al", "bonds_to_the_slab_Å": {"Al1–Al(s)": [2.65], "F28–Al(s)": [1.84]}, "own_bonds_Å": {"Al1–C2": 2.0, "C2–C5": 1.53, "C5–C7": 1.53, "C5–C11": 1.53, "Al1–C15": 2.0, "C15–C18": 1.53, "C18–C20": 1.53, "C18–C24": 1.53, "Al1–F28": 1.9}, "bader_charge_e": -0.51, "bader_charges_e": {"Al1": 2.06, "C2": -0.64, "C5": 0.08, "C7": 0.02, "C11": 0.01, "C15": -0.64, "C18": 0.08, "C20": 0.02, "C24": 0.01, "F28": -0.97}, "work_function_eV": {"clean": 3.88, "with_it": 3.93}, "largest_move_of_a_slab_atom_Å": 0.3, "wavenumbers_cm-1": "37 45 52 61 70 79 84 91 101 139 156 181 194 212 234 238 257 266 310 345 360 377 381 395 423 432 576 612 626 655 801 805 881 883 932 936 937 940 982 999 1041 1046 1124 1141 1151 1158 1172 1180 1235 1263 1263 1272 1340 1342 1358 1359 1384 1387 1425 1425 1430 1433 1441 1444 1447 1448 2533 2671 2874 2880 2910 2912 2914 2915 2919 2920 2970 2972 2977 2980 2981 2986 2986 2992", "poses_and_their_eV_above_it_on_the_structures_mesh": [["Al to 1 Al; F to 1 Al", 0.0], ["Al to 1 Al; F to 1 Al", 0.06], ["Al to 2 Al; F to 1 Al", 0.08], ["Al to 4 Al; C to 1 Al; F to 1 Al", 0.33]], "structure_Å": "Al1 0.00 0.00 2.66; C2 1.41 0.82 3.81; H3 1.02 1.85 3.98; H4 1.41 0.34 4.80; C5 2.86 0.90 3.29; H6 2.81 1.11 2.18; C7 3.66 2.06 3.89; H8 3.16 3.02 3.71; H9 4.67 2.11 3.47; H10 3.75 1.93 4.98; C11 3.59 -0.42 3.48; H12 4.60 -0.39 3.05; H13 3.68 -0.66 4.55; H14 3.04 -1.26 3.00; C15 -1.74 -0.46 3.53; H16 -1.56 -0.54 4.63; H17 -2.02 -1.49 3.21; C18 -2.92 0.48 3.29; H19 -3.06 0.56 2.18; C20 -4.24 -0.07 3.83; H21 -4.46 -1.06 3.42; H22 -5.09 0.60 3.59; H23 -4.20 -0.17 4.93; C24 -2.65 1.89 3.79; H25 -1.75 2.32 3.31; H26 -3.50 2.57 3.59; H27 -2.48 1.89 4.88; F28 0.56 -1.69 2.00; Al(s) 0.06 0.97 0.20; Al(s) 0.73 -1.93 0.18"}, "run_times": ["a search for a fragment's poses with the learned potential PET-MAD (172 atoms): 1,600 s on 16 vCPUs (AMD EPYC).", "relaxations with a learned potential, and not DFT (172 atoms): 28 s on one shared H100.", "rev-vdW-DF2 relaxation of a slab, 5 runs (144 to 172 atoms): 128 to 739 s each on 16 vCPUs (AMD EPYC, Intel Xeon).", "rev-vdW-DF2 single point on a slab, with a search for lower electronic states, 2 runs (144 atoms): 99 to 707 s each on 16 vCPUs (AMD EPYC, Intel Xeon).", "r²SCAN+rVV10 single point on a slab, with a search for lower electronic states, 2 runs (144 to 172 atoms): 365 to 380 s each on 16 vCPUs (AMD EPYC, Intel Xeon).", "optB88-vdW single point on a slab, with a search for lower electronic states, 2 runs (144 to 172 atoms): 102 to 117 s each on 16 vCPUs (AMD EPYC).", "RPBE single point on a slab, with a search for lower electronic states, 2 runs (144 to 172 atoms): 76 to 277 s each on 16 vCPUs (AMD EPYC, Intel Xeon).", "a run of the DFT code that needed more memory, 2 runs (172 atoms): 313 to 359 s each on 16 vCPUs (AMD EPYC).", "rev-vdW-DF2 single point on a slab, with a search for lower electronic states, 2 runs (172 atoms): 296 to 344 s each on 32 vCPUs (AMD EPYC).", "rev-vdW-DF2 force constants of an adsorbate by finite differences in the DFT code, 5 runs (172 atoms): 1,366 to 2,919 s each on 16 vCPUs (AMD EPYC, Intel Xeon)."]}